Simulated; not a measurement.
{"formula": "Co3Pd5", "space_group": "P4/mmm", "property": "optical response and colour of a metal", "method": {"name": "r²SCAN", "program": "dft", "known_error": "In our tests on 21 metals, its reflectance near 633 nm missed the measured one by 4 percentage points in the median, but by 19 to 28 in copper, TiN and AuAl₂, and in an earlier test by 38 in VN."}, "notes": ["The spectrum is that of independent particles, without local fields or spin–orbit coupling. The free electrons' damping isn't calculated, but taken as 0.1 eV. The transitions between bands are smeared by 0.1 eV, and their lifetimes, which would smooth peaks and dips, are left out.", "A reflectance is a flat surface's at normal incidence, and the colour is that of its mirror reflection in daylight. They and ε are means over polarisations. The film is free-standing and has that mean ε, and the sunlight is AM1.5G. The sphere is far smaller than the wavelength, and a value for a range is a mean over photon energy.", "These are the figures of the magnetic order that is given, and can change much with that order. The plasma energy and colour can be far off if the moments are false.", "The lowest plasmon is taken as the first energy at which ε₁ rises through zero with an ε₂ under 2, or under 5 if that zero is sharp.", "The remaining notes are on the crystal's structure and ground state.", "r²SCAN puts the magnetic metals Cr, Fe and Co too low in energy beside many of their compounds, so one that has been made can seem unstable, most of all where that element is among its competing phases.", "r²SCAN can give a metal moments that are too large, or that the real one lacks, and can choose the wrong order."], "structure": {"cell": {"a": 2.688, "c": 15.078}, "sites": [["Co", "1a", 0, 0, 0], ["Co", "2h", 0.5, 0.5, 0.377], ["Pd", "1b", 0, 0, 0.5], ["Pd", "2g", 0, 0, 0.2583], ["Pd", "2h", 0.5, 0.5, 0.1193]], "relaxed_in": "r²SCAN", "starting_structure": "a calculated one from the Alexandria database"}, "values": {"unscreened_plasma_energy_of_free_electrons_eV": 6.36, "least_unscreened_plasma_energy_over_polarisations_eV": 5.67, "polarisation_of_plasmon_and_onset": "across c", "lowest_plasmon_eV": null, "interband_onset_eV": null, "reflectance_percent": {"450 nm": 62, "550 nm": 67, "633 nm": 68, "650 nm": 69}, "permittivity_at_633_nm": {"ε1": -13, "ε2": 22}, "interband_ε2": {"0.5 eV": 77, "0.75 eV": 44, "1 eV": 33, "1.25 eV": 35, "1.5 eV": 30, "2 eV": 21, "3 eV": 12, "5 eV": 5.1}, "plasmonic_quality_−ε1/ε2_at_633_nm": 0.59, "colour_CIELAB": {"L*": 85, "a*": 0, "b*": 4, "C*": 4}, "sunlight_absorbed_by_an_opaque_piece_percent": 29, "daylight_through_a_10_nm_film_percent": 21, "width_of_hyperbolic_range_eV": 0.0, "absorption_of_a_small_sphere_in_water_um2_per_um3": {"400 to 700 nm": 15, "700 to 1350 nm": 3.6}, "mean_interband_ε2_from_800_to_2500_nm": 40}, "ground_state": {"method": "r²SCAN", "program": "dft", "energy_above_hull_meV_per_atom": 23, "magnetic_order": "ferromagnetic"}, "notes_on_the_results": {"notes": ["The free electrons' plasma energy is 6.36 eV (6.7 across c and 5.7 along c). The plasmon is given for light polarised across c, where the crystal conducts best. That polarisation's ε₁ first rises through zero at 8.38 eV, but with an ε₂ of 2.0 that is too damped to count as a plasmon. With such a loss a zero counts only if its width is under a fifth of its energy, and this one's width is 4.77 eV. That polarisation has no plasmon up to 24 eV.", "For light polarised across c, the ε₂ of the transitions between bands is already over 1 at 0.3 eV, the lowest energy that is looked at, so no onset is given.", "At 633 nm, depending on the polarisation, it reflects 69% across c and 67% along c, a contrast of 2 points.", "The absorption of a small sphere of it in water has no strong, clear peak between 0.5 and 5 eV, but rises to 104 μm² per μm³ by 5 eV. The sphere's plasmon needs ε₁ near −3.5 and a small ε₂."]}, "run_times": {"this_property": ["r²SCAN single point with independent-particle optics (8 atoms, 784 k-points, 75 empty bands, spin-polarised): 21 min on 4 vCPUs (AMD EPYC)."]}}